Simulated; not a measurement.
{"material": "amorphous B₁O₀.₆N₀.₆ on GaN", "family": "amorphous insulators on GaN and silicon carbide", "design": {"channel": "GaN", "host": "B", "guest": null, "share": 0.2, "nitrogen": 0.5}, "what": "one cell of amorphous B₁O₀.₆N₀.₆", "formula": "B65N39O39", "method": "Quenched from the melt with the learned potential PET-MAD, which also gave the vibrations, and relaxed with its cell in r²SCAN (our DFT code). The gap with vibrations is from one snapshot, so its difference from the gap at rest is noisy. A gap is at Γ. It passes over one filled level for every 20 anions, and up to as many empty ones that are spread over fewer than ten atoms. The optical permittivity is from r²SCAN in VASP.", "check_against_measurements": {"summary": "Barriers for holes were compared with 18 photoemission values from three groups, mostly of simple oxides on GaN. A change of insulator within one group's values was 0.63 eV off, against 1.03 eV for predicting no change, but among the metal oxides alone it was hardly better than predicting no change. Barriers for electrons failed the same check (1.6 eV off, no better than no change), and oxynitrides, the interface's own dipole and the other properties are unchecked.", "properties": {"barrier for holes": {"bar": "missed, with an error in a change of 0.63 eV, where 0.5 was allowed and predicting no change gives 1.03", "least_change_taken_as_resolved": "0.65 eV"}}, "failed": {"barrier for electrons": "an error in a change of 1.63 eV, against a bar of 0.50 and 1.60 for predicting no change"}}, "known_limit": "Against 12 measured cases on GaN and SiC, ten of this method's conduction edges were within about 0.8 eV, as often high as low. MgO's was about 3 eV too low, and that of an oxide of Al and Ti 1.5 eV too high. So a change in the barrier for electrons between insulators was no better than predicting none.", "caveats": ["By our own rule, a cell is partly crystallised if its cations' strongest Bragg peak is over half a perfect crystal's. Glassy ones have 0.15 to 0.4 of it, and some lie between.", "The hybrid's gaps of these glasses can miss those of real films by about 2 eV either way. Silica's is 9.9 eV against a measured 8.9 (Afanas'ev and Stesmans, 2000), and MgO's barriers on GaN are 2.3 eV for holes and 0.1 for electrons, against a measured 1.2 and 2.8 (Supardan and colleagues, 2019)."], "quench_ps": 14.4, "partly_crystallised": false, "density_g_cm3": 1.809, "optical_permittivity_zz": 2.686, "gap_ev": {"r2scan": 4.697, "hse06": 5.571, "dielectric_dependent_pbe0": 7.33, "dielectric_dependent_pbe0_with_vibrations": 7.102}, "cations": {"B": {"anions_around": 2.892, "median_bond_angstrom": 1.407}}, "largest_force_left_ev_angstrom": 0.053, "structure_from_learned_potential": {"lattice_angstrom": [[12.107, 0.0, 0.0], [0.0, 12.107, 0.0], [0.0, 0.0, 12.107]], "sites_fractional": [["N", 0.5037, 0.4028, 0.8697], ["N", 0.7331, 0.0556, 0.8956], ["N", 0.3283, 0.3625, 0.6193], ["B", 0.3745, 0.7137, 0.9909], ["N", 0.0625, 0.1988, 0.7522], ["O", 0.6974, 0.1327, 0.7124], ["B", 0.0394, 0.4901, 0.3075], ["N", 0.3673, 0.1777, 0.0335], ["O", 0.5212, 0.5988, 0.5504], ["B", 0.355, 0.636, 0.7892], ["N", 0.9357, 0.5023, 0.2401], ["N", 0.3792, 0.5252, 0.7511], ["N", 0.4282, 0.9689, 0.5625], ["B", 0.1211, 0.0034, 0.8759], ["N", 0.9572, 0.967, 0.4929], ["O", 0.9624, 0.3729, 0.7417], ["B", 0.2635, 0.7349, 0.1593], ["B", 0.0099, 0.4021, 0.5196], ["B", 0.3033, 0.4645, 0.6834], ["O", 0.5657, 0.4673, 0.6933], ["O", 0.1955, 0.4982, 0.6739], ["B", 0.7378, 0.9349, 0.8902], ["B", 0.17, 0.4705, 0.3959], ["B", 0.114, 0.1928, 0.1742], ["B", 0.3201, 0.8146, 0.6972], ["N", 0.0139, 0.8091, 0.1836], ["N", 0.4796, 0.8884, 0.2892], ["N", 0.7466, 0.1524, 0.0761], ["B", 0.5708, 0.8315, 0.347], ["B", 0.5685, 0.959, 0.9524], ["B", 0.4728, 0.1415, 0.0084], ["N", 0.5158, 0.5644, 0.1988], ["B", 0.9603, 0.4733, 0.1248], ["N", 0.7112, 0.496, 0.2265], ["B", 0.7568, 0.7447, 0.1327], ["B", 0.7699, 0.8398, 0.2861], ["O", 0.8316, 0.6354, 0.8977], ["B", 0.7308, 0.5509, 0.4649], ["N", 0.6876, 0.2979, 0.1639], ["B", 0.5667, 0.671, 0.4768], ["B", 0.6538, 0.2305, 0.0695], ["O", 0.5412, 0.382, 0.2645], ["N", 0.1707, 0.254, 0.0866], ["B", 0.6127, 0.0756, 0.6668], ["N", 0.9136, 0.7308, 0.7383], ["O", 0.2946, 0.708, 0.7235], ["B", 0.7671, 0.117, 0.799], ["B", 0.8225, 0.5069, 0.2848], ["B", 0.4674, 0.4654, 0.2448], ["O", 0.3556, 0.4532, 0.2597], ["B", 0.2888, 0.3675, 0.5067], ["N", 0.1627, 0.4254, 0.964], ["O", 0.8362, 0.1981, 0.2632], ["O", 0.6663, 0.6855, 0.1581], ["B", 0.1382, 0.5027, 0.8976], ["O", 0.5403, 0.0129, 0.7272], ["B", 0.4996, 0.0448, 0.4946], ["B", 0.7392, 0.7528, 0.4058], ["N", 0.9983, 0.8082, 0.5686], ["N", 0.5591, 0.2347, 0.9977], ["O", 0.2806, 0.1643, 0.602], ["B", 0.8661, 0.6136, 0.0007], ["N", 0.4738, 0.0835, 0.3863], ["B", 0.9418, 0.7594, 0.1283], ["B", 0.9771, 0.1288, 0.799], ["B", 0.8737, 0.8403, 0.7637], ["B", 0.6474, 0.3904, 0.2236], ["B", 0.4726, 0.9966, 0.3248], ["B", 0.0963, 0.8242, 0.2599], ["O", 0.6395, 0.8816, 0.9174], ["N", 0.2732, 0.7613, 0.0401], ["N", 0.006, 0.0265, 0.8538], ["B", 0.9129, 0.455, 0.6814], ["B", 0.4344, 0.6346, 0.1506], ["B", 0.6347, 0.5817, 0.1934], ["B", 0.9944, 0.7227, 0.6466], ["B", 0.2755, 0.5355, 0.2421], ["O", 0.7651, 0.8522, 0.1754], ["B", 0.7711, 0.2147, 0.176], ["B", 0.1289, 0.5776, 0.7139], ["N", 0.9928, 0.1171, 0.3596], ["O", 0.3908, 0.6751, 0.8879], ["O", 0.8368, 0.763, 0.3443], ["B", 0.2108, 0.839, 0.9847], ["O", 0.2584, 0.2508, 0.7722], ["O", 0.8657, 0.9184, 0.6796], ["N", 0.0554, 0.4396, 0.417], ["O", 0.8138, 0.5172, 0.3968], ["O", 0.2626, 0.8632, 0.6125], ["O", 0.1985, 0.0805, 0.8433], ["B", 0.9435, 0.165, 0.2637], ["N", 0.1032, 0.8527, 0.3788], ["N", 0.6871, 0.663, 0.4579], ["B", 0.8701, 0.6319, 0.7915], ["N", 0.3201, 0.6326, 0.1885], ["B", 0.0279, 0.2959, 0.6893], ["B", 0.587, 0.5157, 0.5959], ["O", 0.2606, 0.4671, 0.4618], ["B", 0.1127, 0.118, 0.3577], ["B", 0.5298, 0.3236, 0.9334], ["O", 0.0358, 0.3924, 0.1153], ["O", 0.9154, 0.5172, 0.0297], ["O", 0.2634, 0.2761, 0.4443], ["B", 0.2196, 0.8328, 0.3583], ["N", 0.8448, 0.8836, 0.8731], ["O", 0.1685, 0.148, 0.2622], ["O", 0.8694, 0.1629, 0.7871], ["O", 0.8886, 0.0196, 0.0155], ["O", 0.0676, 0.6362, 0.6432], ["B", 0.9282, 0.9027, 0.5873], ["B", 0.2427, 0.1777, 0.496], ["N", 0.5046, 0.0308, 0.9935], ["B", 0.4582, 0.9521, 0.6778], ["O", 0.0566, 0.3141, 0.5796], ["N", 0.5085, 0.7503, 0.4106], ["N", 0.8545, 0.7047, 0.0799], ["O", 0.1135, 0.5839, 0.8298], ["B", 0.2948, 0.2582, 0.6664], ["O", 0.6803, 0.4819, 0.5386], ["N", 0.6045, 0.0793, 0.5474], ["O", 0.1767, 0.0989, 0.4502], ["B", 0.9173, 0.0664, 0.4422], ["B", 0.1227, 0.3589, 0.0501], ["O", 0.0022, 0.1869, 0.1698], ["N", 0.1546, 0.907, 0.9299], ["N", 0.1628, 0.5169, 0.2864], ["B", 0.7921, 0.0779, 0.0013], ["O", 0.4615, 0.6991, 0.0618], ["O", 0.8583, 0.5365, 0.7343], ["N", 0.8086, 0.1024, 0.4665], ["B", 0.4198, 0.8214, 0.3755], ["B", 0.9188, 0.9701, 0.9156], ["B", 0.7095, 0.0952, 0.4997], ["B", 0.2742, 0.2176, 0.0559], ["B", 0.3313, 0.9027, 0.531], ["B", 0.4854, 0.4648, 0.7752], ["N", 0.3163, 0.8531, 0.4223], ["N", 0.2131, 0.8018, 0.2415], ["O", 0.9245, 0.4576, 0.5695], ["O", 0.41, 0.8698, 0.7399], ["B", 0.1739, 0.1752, 0.7887], ["N", 0.6827, 0.8528, 0.366], ["B", 0.0312, 0.8732, 0.4692]]}, "structure_after_r2scan": {"lattice_angstrom": [[11.7, -0.491, 0.013], [-0.491, 11.659, -0.073], [0.013, -0.073, 12.629]], "sites_fractional": [["N", 0.5029, 0.4204, 0.8905], ["N", 0.7188, 0.0593, 0.8822], ["N", 0.3344, 0.379, 0.6132], ["B", 0.3799, 0.7248, 0.0014], ["N", 0.0801, 0.1932, 0.7422], ["O", 0.7033, 0.1451, 0.7061], ["B", 0.0373, 0.4979, 0.3237], ["N", 0.3419, 0.17, 0.007], ["O", 0.5194, 0.5713, 0.566], ["B", 0.3549, 0.6359, 0.8098], ["N", 0.9354, 0.5028, 0.2547], ["N", 0.3866, 0.5316, 0.7636], ["N", 0.4194, 0.955, 0.5649], ["B", 0.1266, 0.9886, 0.8622], ["N", 0.9419, 0.9609, 0.4773], ["O", 0.9819, 0.37, 0.7456], ["B", 0.2679, 0.7458, 0.1649], ["B", 0.0103, 0.4097, 0.5319], ["B", 0.3091, 0.4752, 0.685], ["O", 0.5669, 0.4513, 0.7102], ["O", 0.2013, 0.5081, 0.6779], ["B", 0.7156, 0.9341, 0.8672], ["B", 0.171, 0.4905, 0.4087], ["B", 0.1066, 0.2099, 0.1724], ["B", 0.3031, 0.8019, 0.7028], ["N", 0.0335, 0.8929, 0.1786], ["N", 0.4867, 0.857, 0.3066], ["N", 0.7353, 0.1437, 0.0634], ["B", 0.5769, 0.807, 0.3671], ["B", 0.5439, 0.9553, 0.9305], ["B", 0.4514, 0.134, 0.9929], ["N", 0.5199, 0.5669, 0.1964], ["B", 0.9671, 0.4929, 0.1417], ["N", 0.7081, 0.4857, 0.2324], ["B", 0.7826, 0.7562, 0.1389], ["B", 0.7808, 0.8258, 0.3036], ["O", 0.8746, 0.6543, 0.9072], ["B", 0.7248, 0.515, 0.4718], ["N", 0.6763, 0.2809, 0.1637], ["B", 0.5664, 0.6412, 0.4889], ["B", 0.6439, 0.2219, 0.0637], ["O", 0.521, 0.37, 0.2467], ["N", 0.1646, 0.2695, 0.084], ["B", 0.6084, 0.0888, 0.6632], ["N", 0.9219, 0.7372, 0.7334], ["O", 0.2717, 0.6956, 0.7488], ["B", 0.7677, 0.1219, 0.7923], ["B", 0.8179, 0.4921, 0.2943], ["B", 0.4596, 0.464, 0.2386], ["O", 0.3452, 0.4575, 0.2621], ["B", 0.2942, 0.3908, 0.5065], ["N", 0.1548, 0.4351, 0.9581], ["O", 0.814, 0.161, 0.2531], ["O", 0.6971, 0.6723, 0.1437], ["B", 0.1278, 0.5101, 0.8922], ["O", 0.528, 0.0264, 0.7228], ["B", 0.4917, 0.0374, 0.4987], ["B", 0.7463, 0.7245, 0.4109], ["N", 0.9955, 0.8112, 0.5611], ["N", 0.5476, 0.233, 0.9952], ["O", 0.2922, 0.1707, 0.5784], ["B", 0.895, 0.644, 0.0106], ["N", 0.4685, 0.0612, 0.3912], ["B", 0.9673, 0.8268, 0.1198], ["B", 0.9887, 0.1217, 0.7918], ["B", 0.8625, 0.8396, 0.7456], ["B", 0.6354, 0.3764, 0.22], ["B", 0.4766, 0.9709, 0.3335], ["B", 0.1047, 0.8597, 0.2585], ["O", 0.6102, 0.8763, 0.8906], ["N", 0.2783, 0.7714, 0.0494], ["N", 0.0101, 0.0167, 0.8463], ["B", 0.9269, 0.4546, 0.6971], ["B", 0.4422, 0.6429, 0.1531], ["B", 0.6446, 0.5763, 0.1906], ["B", 0.0046, 0.7319, 0.6445], ["B", 0.2742, 0.547, 0.2513], ["O", 0.777, 0.855, 0.2015], ["B", 0.7563, 0.194, 0.1686], ["B", 0.1556, 0.6068, 0.719], ["N", 0.9853, 0.1191, 0.3498], ["O", 0.391, 0.69, 0.899], ["O", 0.8441, 0.7381, 0.3464], ["B", 0.2139, 0.8401, 0.9868], ["O", 0.2891, 0.2394, 0.7519], ["O", 0.845, 0.9085, 0.6583], ["N", 0.0519, 0.4523, 0.431], ["O", 0.8019, 0.4759, 0.402], ["O", 0.2513, 0.8285, 0.612], ["O", 0.2112, 0.0606, 0.8148], ["B", 0.9296, 0.1592, 0.2586], ["N", 0.1024, 0.8579, 0.3766], ["N", 0.6878, 0.631, 0.4625], ["B", 0.8948, 0.638, 0.8016], ["N", 0.3266, 0.6451, 0.1951], ["B", 0.0423, 0.295, 0.6877], ["B", 0.5848, 0.4895, 0.6105], ["O", 0.2667, 0.4947, 0.47], ["B", 0.1086, 0.1292, 0.3457], ["B", 0.5239, 0.3313, 0.9432], ["O", 0.0502, 0.4214, 0.1253], ["O", 0.9209, 0.5446, 0.056], ["O", 0.2689, 0.2986, 0.4394], ["B", 0.2149, 0.817, 0.3608], ["N", 0.8229, 0.8849, 0.8467], ["O", 0.1648, 0.1658, 0.254], ["O", 0.8806, 0.1585, 0.7843], ["O", 0.8758, 0.0142, 0.995], ["O", 0.088, 0.658, 0.6481], ["B", 0.9145, 0.8974, 0.5724], ["B", 0.2479, 0.1908, 0.4803], ["N", 0.4789, 0.0194, 0.9808], ["B", 0.4459, 0.9525, 0.6767], ["O", 0.0603, 0.3181, 0.581], ["N", 0.508, 0.7216, 0.428], ["N", 0.8845, 0.7488, 0.0771], ["O", 0.1081, 0.5907, 0.8263], ["B", 0.3113, 0.2629, 0.6485], ["O", 0.6724, 0.449, 0.5503], ["N", 0.597, 0.0894, 0.5496], ["O", 0.1754, 0.1094, 0.4326], ["B", 0.9103, 0.0664, 0.4337], ["B", 0.122, 0.3777, 0.0506], ["O", 0.9901, 0.202, 0.1726], ["N", 0.1552, 0.8933, 0.922], ["N", 0.1619, 0.5347, 0.3029], ["B", 0.7801, 0.0748, 0.985], ["O", 0.4707, 0.7075, 0.0656], ["O", 0.8753, 0.5299, 0.7602], ["N", 0.8069, 0.1109, 0.466], ["B", 0.418, 0.7868, 0.3884], ["B", 0.9076, 0.9653, 0.899], ["B", 0.7049, 0.1066, 0.5], ["B", 0.2601, 0.2231, 0.0423], ["B", 0.3241, 0.873, 0.5338], ["B", 0.4887, 0.4678, 0.7914], ["N", 0.3111, 0.8177, 0.4299], ["N", 0.2126, 0.8058, 0.2449], ["O", 0.929, 0.4634, 0.5889], ["O", 0.3957, 0.8671, 0.7409], ["B", 0.194, 0.1627, 0.7686], ["N", 0.6944, 0.8309, 0.3843], ["B", 0.026, 0.8748, 0.4617]]}, "run_times": ["r²SCAN and HSE06 on the channel's crystal in our DFT code (4 atoms): 11 s on 16 vCPUs (Intel Xeon).", "melt, quench and vibrations of the glass with PET-MAD, 6 runs (143 atoms): 3,389 to 4,560 s each on 4 vCPUs (AMD EPYC).", "r²SCAN relaxation of the glass in our DFT code, 6 runs (143 atoms): 222 to 706 s each on 16 vCPUs (AMD EPYC).", "levels of the glass in our DFT code, once with HSE06 and twice with dielectric-dependent PBE0, 6 runs (143 atoms): 237 to 457 s each on 16 vCPUs (AMD EPYC, Intel Xeon).", "melt and quench of the insulator on the channel with PET-MAD, 10 runs (327 atoms): 927 to 4,980 s each on 16 vCPUs (AMD EPYC, Intel Xeon).", "r²SCAN relaxation of the stack in our DFT code, 10 runs (417 atoms): 541 to 2,283 s each on 16 vCPUs (AMD EPYC, Intel Xeon)."]}